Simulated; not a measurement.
{"formula": "UH2Te", "space_group": "Pmmn", "property": "electric field gradients and quadrupole couplings", "method": {"name": "r²SCAN", "program": "dft", "known_error": "In our tests on 74 crystals, none a known magnet or with a U, 83 quadrupole couplings lay typically 10% from the measured ones, but small ones can be far off, and in four salts with nearly degenerate d orbitals Fe's Mössbauer splittings were mostly 1.6 to 3 times too large."}, "notes": ["The gradients are for atoms at rest. Vzz is the tensor's principal value of largest size. A coupling is the size of eQVzz/h, for the isotope's tabulated quadrupole moment Q (Stone, IAEA, INDC(NDS)-0833, 2021).", "Spin–orbit coupling is left out, which can move the gradients at and beside U and Te. In our tests it moved some heavy elements' by next to nothing, and Bi's in Bi₂Se₃ by over half.", "Our tests had no ²H.", "The remaining notes are on the crystal's structure and ground state.", "A partly filled 5f shell has several states in r²SCAN, and a calculation can end in one that is up to 0.1 eV per atom above the lowest, with another gap and another ranking of the magnetic orders.", "The ground state's moments on uranium are the spins alone, without the orbital moments that spin–orbit coupling brings. The real moments on uranium, and their order, may be quite different, or they may vanish.", "r²SCAN puts the filled 5f levels of uranium too high and the empty ones too low, so the real gap may be much wider than r²SCAN's.", "r²SCAN can choose the wrong magnetic order, or give one to a crystal that really has none."], "caution": "The crystal's structure or ground state is in some doubt; see the notes after the results.", "values": {"sites": {"U": {"Vzz_1e21_V_per_m2": null}, "H": {"Vzz_1e21_V_per_m2": -0.53, "asymmetry": 0.18, "isotope": "2H", "quadrupole_coupling_size_MHz": 0.036, "highest_NQR_line_MHz": 0.029}, "Te": {"Vzz_1e21_V_per_m2": 8.4, "asymmetry": 0.15}}}, "structure": {"origin_choice": 2, "cell": {"a": 3.858, "b": 6.008, "c": 5.294}, "sites": [["U", "2a", 0.25, 0.25, 0.1256], ["H", "4e", 0.25, 0.5556, 0.894], ["Te", "2b", 0.25, 0.75, 0.3788]], "relaxed_in": "r²SCAN", "starting_structure": "a guess, made by putting other elements into another crystal's structure, and relaxing or resizing it with learned potentials"}, "ground_state": {"method": "r²SCAN", "program": "dft", "energy_above_hull_meV_per_atom": 21, "magnetic_order": "antiferromagnetic"}, "notes_on_the_results": {"notes": ["In 10²¹ V/m², Vzz comes out as +39.3 (asymmetry 0.42) at U. That isn't given as a value, since the f shell may be partly filled, and this calculation can't be relied on for which of its orbitals are filled.", "The gradients are those of the magnetic state, whose order, uneven filling of the orbitals or slight distortion can give a site a gradient or an asymmetry that the structure's symmetry forbids. Where it makes a site's atoms differ, the largest is given. Vzz runs from −0.53 to −0.50 at H and from +8.02 to +8.40 at Te. An NQR line leaves out the hyperfine field of that order, which would split it.", "The remaining notes are on the crystal's structure and ground state.", "In its magnetic order, a distortion shifts atoms by up to 0.04 Å, which is averaged out in the structure that is given."]}, "run_times": {"this_property": ["r²SCAN single point with electric field gradients (32 atoms, 192 k-points, spin-polarised): 5.3 min on 16 vCPUs (Intel Xeon)."]}}